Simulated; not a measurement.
{"conductor": "Rh (fcc)", "space_group": "Fm-3m (225)", "shape": "a free-standing (110) film", "atoms_in_the_bare_cut's_repeat": "Rh5", "cover_on_the_upper_face": "H", "nominal_thickness_nm_at_r²SCAN's_lattice": 0.67, "series": ["The (110) films of Rh (fcc), with H on the upper face", "Covers on the 0.67 nm (110) film of Rh (fcc)"], "about": "The ballistic conductance counts the channels that are open along the current, with the atoms at rest. It's the most that this perfect periodic structure could pass, with ideal contacts, and isn't a resistivity: a real line conducts far less once it's longer than a mean free path, and roughness can scatter its surface's states most.", "method": "Plane-wave PAW DFT in VASP, in r²SCAN, PBEsol and RPBE, at 450 eV, with the datasets H and Rh_pv, about 13 Å of vacuum and no dipole correction. The structure is r²SCAN's, and in PBEsol and RPBE it's scaled evenly to that method's own bulk volume, without being relaxed again. The self-consistent run, which gives the work function, has a Gaussian smearing of 0.06 eV, and k-points that span 60 Å or more. In its fixed potential we took the bands and their slopes at 1836 k-points in r²SCAN, on a mesh that is 3 times as fine near the Fermi level. Our own script then continued each level linearly across its cell of that mesh, found the chemical potential at 300 K, and averaged the number of open channels over the electrons' energies. The bulk's values are calculated likewise, along the same direction. The nominal thickness is that of a layer that holds the conductor's atoms at the bulk's mean volume for an atom. The adsorption energy is over the bare film and half of a molecule of H2, at 0 K and with no zero-point energy, so a negative one binds. 1 fΩ m² is 10⁻¹⁵ Ω m², and one quantum is 77.5 µS.", "structure_found_by": "It's a flat cut through the crystal. It keeps r²SCAN's bulk lattice along its plane, in the shortest repeat. PBEsol relaxed all its atoms, both as cut and from a shaken start with no symmetry. The shaken one ended no lower, to within 4 meV, so r²SCAN then relaxed the other. Longer repeats and other packings weren't searched, so it needn't be the lowest form, and a real film might reconstruct or break up. One H atom in each repeat was then set on the upper face at 6 places in turn, and the whole film was shaken and relaxed in PBEsol. Those ended up to 0.08 eV apart, and r²SCAN relaxed the lowest, in any symmetry that it nearly had and that cost it no energy. It did the same for the next that was over 0.02 eV higher, and this is the lower of the two. Other coverages, other orders and starts beneath the face weren't tried. The cover has one atom in each repeat of the bare film, or 9.8 per nm². It's perfectly ordered, so it changes the bands but scatters nothing. Its atoms lie 2.7 Å apart, in rows that are 3.8 Å apart and run at 0° to [1-10] and 90° to [001]. r²SCAN's relaxation has 0.1 eV of smearing, and k-points that span 40 Å or more. With those it also tried a start with parallel moments and one with mixed signs. The cell is 0.009 eV lower with moments, so it was relaxed again with them, and the other methods start from those. Each method's final run also started from larger moments, whose state is taken, with no further relaxation, if it's over 3 meV lower. Another magnetic order may be lower still. The bare film, with which it's compared, is magnetic.", "tests": "Our sums gave free electrons' exact conductance within 1% in one, two and three dimensions, but they can miscount at a node or a small gap, usually upwards, unless the mesh there is very fine. Several metals' bulk conductances are within about 1% of those that a second code, our DFT code, gave by another method, and CoSi's and CuAl2's within 3%. A finer mesh moved most tested bulks' by at most about 1%. In seven films, of Cu, Ru, Mo, NiAl, MoP, CoSi and NbAs, a cutoff of 600 eV, 5 Å more vacuum, denser k-points or a finer mesh for the bands moved r²SCAN's conductance by at most 1.1%, its excess energy by 0.4% and its work function by 0.03 eV (0.7%). ", "lab_check": "The conductance hasn't been checked against measurements. The work functions missed our check, on 24 clean faces of ten elements, in films of 1.5 nm or more, against Derry, Kern and Worth's recommended values (as arXiv:1902.07811 quotes them). On average r²SCAN's were 0.28 eV (5.9%) off, PBEsol's 0.20 eV (4.2%) and RPBE's 0.41 eV (8.7%), mostly too low, where our mark was 5%. Their changes between faces were 38 to 43% off, against a mark of 35%, though about 89% had the right sign.", "doubts": ["Some of these results are doubtful; see the notes after them."], "results": {"r²SCAN": {"ballistic_conductance_along": {"[1-10]": {"in_quanta_of_2e2_over_h_per_nm_of_width": 13.0, "per_area_of_the_cross_section_per_fOhm_m2": 1.5, "the_bulk's_per_fOhm_m2": 2.31, "over_the_bulk's": 0.647, "over_the_bare_film's": 0.993, "quanta_with_the_chemical_potential_shifted_by_eV": {"-0.2": 13.2, "-0.1": 13.1, "+0.1": 13.0, "+0.2": 13.8}, "percent_in_the_up_spin": 55, "conductivity_over_the_bulk's_if_all_states_had_one_lifetime": 0.489}, "[001]": {"in_quanta_of_2e2_over_h_per_nm_of_width": 10.4, "per_area_of_the_cross_section_per_fOhm_m2": 1.19, "the_bulk's_per_fOhm_m2": 2.38, "over_the_bulk's": 0.502, "over_the_bare_film's": 0.792, "quanta_with_the_chemical_potential_shifted_by_eV": {"-0.2": 9.25, "-0.1": 9.87, "+0.1": 9.31, "+0.2": 9.83}, "percent_in_the_up_spin": 61, "conductivity_over_the_bulk's_if_all_states_had_one_lifetime": 0.277}}, "density_of_states_at_the_chemical_potential_per_eV_and_atom_of_the_conductor": 1.32, "the_bulk's_density_of_states": 1.23, "mean_of_the_two_faces'_work_functions_eV": 4.58, "adsorption_energy_eV_per_atom": -0.43, "moments_in_the_atoms'_spheres_muB": {"least": -0.01, "most": 0.7, "sum": 1.14}}, "PBEsol": {"lengths_scaled_by": 0.9935, "ballistic_conductance_along": {"[1-10]": {"in_quanta_of_2e2_over_h_per_nm_of_width": 13.2, "per_area_of_the_cross_section_per_fOhm_m2": 1.53, "the_bulk's_per_fOhm_m2": 2.33, "over_the_bulk's": 0.659, "over_the_bare_film's": 0.838, "quanta_with_the_chemical_potential_shifted_by_eV": {"-0.2": 12.9, "-0.1": 13.1, "+0.1": 14.4, "+0.2": 14.9}, "conductivity_over_the_bulk's_if_all_states_had_one_lifetime": 0.502}, "[001]": {"in_quanta_of_2e2_over_h_per_nm_of_width": 10.3, "per_area_of_the_cross_section_per_fOhm_m2": 1.19, "the_bulk's_per_fOhm_m2": 2.39, "over_the_bulk's": 0.498, "over_the_bare_film's": 0.763, "quanta_with_the_chemical_potential_shifted_by_eV": {"-0.2": 9.3, "-0.1": 8.75, "+0.1": 12.4, "+0.2": 12.8}, "conductivity_over_the_bulk's_if_all_states_had_one_lifetime": 0.257}}, "density_of_states_at_the_chemical_potential_per_eV_and_atom_of_the_conductor": 1.4, "the_bulk's_density_of_states": 1.24, "mean_of_the_two_faces'_work_functions_eV": 4.7, "adsorption_energy_eV_per_atom": -0.64, "moments_in_the_atoms'_spheres_muB": "none"}, "RPBE": {"lengths_scaled_by": 1.0128, "ballistic_conductance_along": {"[1-10]": {"in_quanta_of_2e2_over_h_per_nm_of_width": 13.3, "per_area_of_the_cross_section_per_fOhm_m2": 1.51, "the_bulk's_per_fOhm_m2": 2.26, "over_the_bulk's": 0.667, "over_the_bare_film's": 0.893, "quanta_with_the_chemical_potential_shifted_by_eV": {"-0.2": 12.7, "-0.1": 12.7, "+0.1": 14.2, "+0.2": 14.6}, "conductivity_over_the_bulk's_if_all_states_had_one_lifetime": 0.504}, "[001]": {"in_quanta_of_2e2_over_h_per_nm_of_width": 10.1, "per_area_of_the_cross_section_per_fOhm_m2": 1.15, "the_bulk's_per_fOhm_m2": 2.33, "over_the_bulk's": 0.492, "over_the_bare_film's": 0.756, "quanta_with_the_chemical_potential_shifted_by_eV": {"-0.2": 9.25, "-0.1": 8.5, "+0.1": 12.4, "+0.2": 12.1}, "conductivity_over_the_bulk's_if_all_states_had_one_lifetime": 0.251}}, "density_of_states_at_the_chemical_potential_per_eV_and_atom_of_the_conductor": 1.63, "the_bulk's_density_of_states": 1.38, "mean_of_the_two_faces'_work_functions_eV": 4.47, "adsorption_energy_eV_per_atom": -0.28, "moments_in_the_atoms'_spheres_muB": "none"}}, "agreement_on_the_conductance_per_area": {"[1-10]": {"range_across_methods_as_percent_of_their_mean": 2, "it_is": "below the bulk's in every method"}, "[001]": {"range_across_methods_as_percent_of_their_mean": 4, "it_is": "below the bulk's in every method"}}, "inside_the_film": {"about": "In r²SCAN. The shares of the conductance along [1-10] weigh each state by its projections on the atoms' spheres, which favour d orbitals.", "layers": 5, "spacings_of_the_top_layers_in_the_bulk_and_here_A": [[1.345, 1.229], [1.345, 1.364], [1.345, 1.412]], "the_cover": {"atoms_per_nm2": 9.8, "height_over_the_conductor's_highest_atom_A": 0.47, "bonds_within_1.25_times_its_shortest_A": {"Rh": [1.82, 1.82, 1.88]}, "percent_of_the_conductance": 0.2}, "percent_of_the_conductance_by_layer_from_the_top": [["Rh", 20.9], ["Rh", 24.9], ["Rh", 14.9], ["Rh", 20.0], ["Rh", 19.1]]}, "structure_in_r²SCAN": {"repeat_A": [[2.6902, 0.0, 0.0], [0.0, 3.8045, 0.0]], "currents'_directions": {"[1-10]": [1.0, 0.0, 0.0], "[001]": [0.0, 1.0, 0.0]}, "atoms_A": [["Rh", 0.23, 0.201, 7.794], ["Rh", 1.575, 2.106, 8.96], ["Rh", 0.23, 0.203, 10.371], ["Rh", 1.575, 2.06, 11.735], ["Rh", 0.23, 0.196, 12.965], ["H", -1.115, -0.942, 13.439]], "their_moments_muB": [0.66, 0.42, -0.01, -0.01, -0.04, 0.0]}, "notes_on_the_results": {"doubts": ["It has moments in r²SCAN, unlike the bulk in these runs. r²SCAN tends to overestimate a metal's moments, so they may be too large or spurious.", "The methods differ by over half on the largest moment, which is part of their spread."]}, "run_times": ["r²SCAN relaxation of a bulk crystal, in VASP, 2 runs (1 atoms): 15 to 30 s each on 16 vCPUs (AMD EPYC).", "r²SCAN bands of a bulk crystal, in VASP (1 atoms): 231 s on 16 vCPUs (Intel Xeon).", "PBEsol relaxation of a bulk crystal, in VASP, 2 runs (1 atoms): 5 to 12 s each on 16 vCPUs (AMD EPYC).", "PBEsol bands of a bulk crystal, in VASP (1 atoms): 99 s on 16 vCPUs (AMD EPYC).", "RPBE relaxation of a bulk crystal, in VASP, 2 runs (1 atoms): 14 to 16 s each on 16 vCPUs (AMD EPYC).", "RPBE bands of a bulk crystal, in VASP (1 atoms): 103 s on 16 vCPUs (AMD EPYC).", "PBEsol relaxation of a film, in VASP, 10 runs (5 to 6 atoms): 36 to 971 s each on 16 vCPUs (AMD EPYC, Intel Xeon).", "r²SCAN relaxation of a film, in VASP, 6 runs (5 to 6 atoms): 292 to 1,001 s each on 16 vCPUs (AMD EPYC, Intel Xeon).", "r²SCAN single point of a film, in VASP, 9 runs (5 to 6 atoms): 353 to 922 s each on 16 vCPUs (AMD EPYC, Intel Xeon).", "r²SCAN bands of a film, in VASP, 2 runs (5 to 6 atoms): 6,009 to 8,641 s each on 16 vCPUs (Intel Xeon).", "r²SCAN single point of a bulk crystal, in VASP (1 atoms): 80 s on 16 vCPUs (AMD EPYC).", "PBEsol bands of a film, in VASP, 2 runs (5 to 6 atoms): 2,430 to 3,235 s each on 16 vCPUs (AMD EPYC).", "PBEsol single point of a film, in VASP, 3 runs (5 to 6 atoms): 200 to 226 s each on 16 vCPUs (AMD EPYC).", "PBEsol single point of a bulk crystal, in VASP (1 atoms): 42 s on 16 vCPUs (Intel Xeon).", "RPBE bands of a film, in VASP, 2 runs (5 to 6 atoms): 1,821 to 2,378 s each on 16 vCPUs (AMD EPYC, Intel Xeon).", "RPBE single point of a film, in VASP, 3 runs (5 to 6 atoms): 208 to 521 s each on 16 vCPUs (Intel Xeon).", "RPBE single point of a bulk crystal, in VASP (1 atoms): 30 s on 16 vCPUs (AMD EPYC).", "PBEsol relaxation of a film, in VASP, which ended unfinished (6 atoms): 1,046 s on 16 vCPUs (Intel Xeon).", "r²SCAN relaxation of a molecule, in VASP, 2 runs (2 atoms): 26 to 31 s each on 16 vCPUs (AMD EPYC).", "r²SCAN single point of a molecule, in VASP (2 atoms): 12 s on 16 vCPUs (AMD EPYC).", "PBEsol relaxation of a molecule, in VASP, 2 runs (2 atoms): 6 to 11 s each on 16 vCPUs (AMD EPYC, Intel Xeon).", "PBEsol single point of a molecule, in VASP (2 atoms): 7 s on 16 vCPUs (AMD EPYC).", "RPBE relaxation of a molecule, in VASP, 2 runs (2 atoms): 6 to 25 s each on 16 vCPUs (AMD EPYC).", "RPBE single point of a molecule, in VASP (2 atoms): 8 s on 16 vCPUs (AMD EPYC)."]}